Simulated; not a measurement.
{"formula": "BiCuW2O8", "space_group": "P-1", "property": "Bader charges", "method": {"name": "r²SCAN, with Bader's analysis of the density", "program": "our DFT code", "known_error": "In our tests on over 100 crystals, our DFT code's and VASP's mean charges of an element differed by 0.01 e in the median, and by about 0.3 e at most, in perchlorates, where our DFT code's match a calculation with all the electrons."}, "notes": ["Sites are numbered by element in the order of the structure's list, and are given only where an element's atoms differ by 0.05 e or more.", "A Bader charge is not an oxidation state: in a salt it's usually smaller, and in an alloy it also counts how the atoms share the space.", "Our own script averages the atoms' charges, and gives any maximum of the density on a bond between two like atoms of a non-metal or metalloid to those atoms.", "The values leave out spin–orbit coupling.", "The remaining notes are on the crystal's structure and ground state.", "A measured crystal that otherwise matches it is reported with a distortion to a lower symmetry, which the calculated one lacks.", "r²SCAN binds monovalent Cu in oxides too weakly against divalent Cu and the metal, by about 0.1 eV for each Cu atom in our test against measurement. So it makes Cu₂O unstable against CuO and Cu, though the real one is stable.", "r²SCAN puts Cu's and Ag's filled d levels too high, so such a compound's gap is typically 0.8 to 1.5 eV too narrow, and can close.", "With spin–orbit coupling a gap in r²SCAN is usually too narrow, so it needn't be nearer the real one than the gap without."], "values": {"mean_charges_e": {"Bi": 2.15, "Cu": 0.83, "W": 3.06, "O": -1.14}, "charges_of_unlike_sites_e": {"O1": -1.07, "O2": -1.22, "O3": -1.18, "O4": -1.08}, "mean_basin_volumes_Å3": {"Bi": 17.5, "Cu": 14.2, "W": 9.2, "O": 13.7}}, "structure": {"cell": {"a": 5.01, "b": 6.052, "c": 6.161, "alpha": 109.45, "beta": 92.08, "gamma": 112.49}, "sites": [["Bi", "1a", 0, 0, 0], ["Cu", "1f", 0.5, 0, 0.5], ["W", "2i", 0.2443, 0.4767, 0.6667], ["O", "2i", 0.0031, 0.254, 0.7759], ["O", "2i", 0.032, 0.6899, 0.6623], ["O", "2i", 0.4608, 0.2968, 0.5227], ["O", "2i", 0.4965, 0.7255, 0.9244]], "relaxed_in": "r²SCAN", "starting_structure": "a measured one from the Crystallography Open Database"}, "ground_state": {"method": "r²SCAN", "program": "our DFT code", "energy_above_hull_meV_per_atom": 28, "magnetic_order": "none"}, "notes_on_the_results": {"notes": ["The remaining notes are on the crystal's structure and ground state.", "The crystal's relaxation began in space group P1 with 12 atoms in the primitive cell, and ended within 0.03 Å of the higher symmetry of space group P-1."]}, "run_times": {"this_property": ["Our DFT code, r²SCAN single point with Bader charges (12 atoms, 240 k-points): 32 s on 16 vCPUs (AMD EPYC)."]}}